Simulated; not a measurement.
{"formula": "MgAl2S4", "space_group": "Pnma", "property": "point defect", "of": {"defect": "S on Al's site", "site": ["Al", "4c", 0.4149, 0.25, 0.91]}, "method": {"name": "r²SCAN supercell at one k-point, searched from several starting structures in PBEsol, corrected for its size, and set against HSE06's band edges", "program": "VASP 6.6.1, with our DFT code for the band edges and the permittivity, and pydefect 0.10.1 for the correction", "known_error": "This sort of defect wasn't checked systematically, but donors' levels deeper than 0.1 eV were 0.4 eV from measured ones on average, and anion vacancies' 0.6 eV, and localised holes were up to 0.8 eV too deep; formation energies were 0.5 eV off for Schottky and Frenkel pairs, nearly all in halides, and a like calculation of neutral oxygen vacancies was 0.8 eV off."}, "notes": ["The remaining notes are on the crystal's structure and ground state.", "The gap in r²SCAN is typically 20 to 30% too narrow, by our tests."], "caution": "Some of these results are doubtful; see the notes after them.", "values": {"host_band_gap_eV": 4.06, "stable_charges": [3, 2, 1, 0, -1], "transition_levels": [{"charges": "+3/+2", "above_valence_band_eV": 0.17, "below_conduction_band_eV": 3.89}, {"charges": "+2/+1", "above_valence_band_eV": 0.28, "below_conduction_band_eV": 3.79}, {"charges": "+1/0", "above_valence_band_eV": null, "below_conduction_band_eV": null}, {"charges": "0/-1", "above_valence_band_eV": 2.07, "below_conduction_band_eV": 1.99, "kind": "hole localised at the defect"}], "formation_energy_with_fermi_level_at_valence_band_top_eV": {"+3": 0.02, "+2": 0.19, "+1": 0.47, "0": 1.88, "-1": 3.95}, "formation_energy_with_fermi_level_in_mid_gap_eV": 1.88, "growth_for_these_energies": {"favours_the_defect": "most", "chemical_potentials_from_elements_at_0_K_eV": {"S": 0.0, "Al": -3.23}, "in_equilibrium_with": ["elemental S", "solid MgS from the Materials Project"]}, "opposite_growth": {"chemical_potentials_from_elements_at_0_K_eV": {"S": -2.15, "Al": 0.0}, "in_equilibrium_with": ["elemental Al", "solid MgS from the Materials Project"], "adds_to_formation_energy_eV": 5.38}, "unpaired_electrons": {"+3": 0, "+2": 1, "+1": 0, "0": 1, "-1": 0}, "capture_of_a_carrier": {"charge_before": 0, "captures": "electron", "zero_phonon_line_eV": 1.99, "relaxation_energy_eV": 0.56, "mean_phonon_energy_meV": 38, "huang_rhys_factor": 14.7, "classical_barrier_to_nonradiative_capture_eV": 0.91, "emission_peak_if_radiative_eV": 1.43, "emission_width_at_300_K_eV": 0.43}}, "structure": {"cell": {"a": 12.549, "b": 7.234, "c": 5.925}, "sites": [["Mg", "4c", 0.2347, 0.25, 0.4979], ["Al", "4a", 0, 0, 0], ["Al", "4c", 0.4149, 0.25, 0.91], ["S", "4c", 0.0739, 0.25, 0.7711], ["S", "4c", 0.4158, 0.25, 0.2868], ["S", "8d", 0.158, 0.5048, 0.2396]], "relaxed_in": "r²SCAN", "starting_structure": "a measured one from the Crystallography Open Database"}, "ground_state": {"method": "r²SCAN", "program": "our DFT code", "energy_above_hull_meV_per_atom": 0, "magnetic_order": "none"}, "notes_on_the_results": {"notes": ["Charges from +3 to −1 were calculated, in a supercell of 112 atoms whose images lie 13.9 Å apart. There, at one mean-value k-point, away from Γ, VASP relaxed 20 defect structures with PBEsol, and then, with r²SCAN, the best at each charge that the defect held. A relaxation stops, often at its first step in the second functional, once it is predicted to gain under 4 meV more in the first or 8 meV in the second, and that gain is counted. One that runs out of steps may have up to 50 meV left. The size correction (after Kumagai and Oba) uses a static permittivity of 9.3 to 10.1 by axis. Of two sites it is on the one that is lowest at a charge of +3, by 0.32 eV in PBEsol. Its other charges were started only there, and on another site its levels may differ.", "Aligned by the mean electrostatic potential, HSE06's valence-band top lies 0.44 eV below r²SCAN's, and its conduction-band bottom 0.08 eV above r²SCAN's, whose gap is 3.53 eV with the supercell's settings. Unless it is said below, a deep level stays put while those edges move, so its depth changes by that edge's shift.", "The level (+1/0) isn't settled, since if the localised hole comes out too deep, it comes out too near the valence band. The crossing (+1/−1) doesn't depend on that, and lies 1.74 eV above the valence-band top. At the level (0/−1) the hole is localised on a pair of S that were 2.75 Å apart. Its energy is taken from the orbital that it empties, in the distorted cell with that orbital filled, since r²SCAN would spread it out, and moves with the valence-band top from r²SCAN to HSE06.", "At a charge of +3, it has 4 S at 1.96 to 2.15 Å, where Al had 4 S at 2.23 to 2.27 Å. At a charge of +2, with one unpaired electron and 55% of the atoms' spin on one S, it has 3 S at 2.07 Å, where Al had 4 S at 2.23 to 2.27 Å (of which 1 S is now 2.61 Å away). At a charge of +1, it has 3 S at 2.05 to 2.15 Å, where Al had 4 S at 2.23 to 2.27 Å (of which 1 S is now 3.56 Å away), and lies 1.2 Å off the site. At a charge of −1, it has 2 S at 2.10 Å, where Al had 4 S at 2.23 to 2.27 Å (of which 2 S are now 2.75 to 3.22 Å away), and lies 0.9 Å off the site. At a charge of 0 the defect has the localised hole. It is shared by two S, which close from 2.75 to 2.60 Å and hold 37% and 29% of its orbital.", "At a charge of 0 the defect can capture an electron from the conduction-band bottom, which frees 1.99 eV. The atoms then move, by 2.3 amu^½ Å in mass-weighted distance, and give 0.56 eV to phonons, so the emission peaks at 1.43 eV. Of that relaxation, 0.15 eV is the correction for the cell's size, mostly for the ions' polarisation beyond it. The motion and its forces are only those within the cell. By the forces that set off that motion, the phonons' mean energy is 38 meV, and so the Huang–Rhys factor is 15. That makes the band 0.34 eV wide at half its height in the cold, and 0.43 eV at 300 K. The two states' parabolas cross 0.91 eV up, which is the classical barrier to capture without light. Any error in HSE06's gap passes into these energies. Stiff modes rule the phonons' mean energy, so the Huang–Rhys factor is a lower bound. In our tests in GaN, this method's emission peaks were 0.15 to 0.9 eV too low.", "That near the valence-band top, and at so high a charge, (+3/+2) and (+2/+1) may not lie in the gap at all, given the error of the correction for the cell's size.", "By this method a hole also traps itself in the perfect crystal, by 0.26 eV, so no more than the rest of its depth binds it to the defect.", "These numbers aren't settled, and are only for information. Counted from the valence-band top, the runs put the level (+1/0) at 1.41 eV.", "With the Fermi level less than 0.11 eV below the conduction-band bottom its energy is below zero, so it would form until it had pushed the Fermi level back.", "The level (+3/+2) lies inside r²SCAN's own valence band, and would leave the gap if it moved with that edge to HSE06's. The level (+2/+1) lies inside r²SCAN's own valence band, and would leave the gap if it moved with that edge to HSE06's. By this method, the last hole at a charge of +3 and +2 is bound hardly more deeply, if at all, than one that traps itself in the perfect crystal, which gains 0.26 eV with its self-interaction avoided. So it may belong or pass to the host, and those charges may not be stable. The charge +2 is stable by only 0.05 eV, which is within this method's error, so it may not be stable at all. Only the nearest neighbours are listed, so longer bonds may be left out. HSE06 often makes so wide a gap too narrow, by a few tenths of an eV or, in the widest, by over 2 eV, so levels may lie further from one edge or both than is given, and one just inside the true gap may be missed. The edges' error also passes into the formation energies of charged states, and of those with a shallow or localised carrier.", "The remaining notes are on the crystal's structure and ground state.", "Only estimates put some other structures of this formula higher, so one may still be lower. They rest on stored DFT results in ABINIT's r²SCAN, shifted by a fit to the scale of our DFT code's r²SCAN. Only the shift depends on structures that a learned potential relaxed."]}, "run_times": {"this_property": ["Our DFT code, r²SCAN single point (28 atoms, 16 k-points): 13 s on 4 vCPUs (AMD EPYC).", "Our DFT code, HSE06 single point with band energies (28 atoms, 18 k-points, bands at 4 k-points): 3.2 min on 16 vCPUs (AMD EPYC).", "Our DFT code, r²SCAN single point with band energies (28 atoms, 40 k-points, bands at 4 k-points): 18 s on 4 vCPUs (AMD EPYC).", "Our DFT code, r²SCAN DFPT Γ-point phonons, permittivity and Born charges with their ground state (28 atoms, 16 k-points, further k-points of its own for the field's response): 67 s on 16 vCPUs (AMD EPYC).", "pydefect, finite-size charge corrections, 29 runs: 2 to 4 s each on 4 vCPUs, summing to 72 s.", "Its runs, timed or not, include those on the perfect crystal, and any on an element, but not those behind its hull of competing phases."]}}